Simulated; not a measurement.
{"formula": "Ti4PdIn", "space_group": "P4/mmm", "property": "electric field gradients and quadrupole couplings", "method": {"name": "r²SCAN", "program": "our DFT code", "known_error": "In our tests on 74 crystals, 83 quadrupole couplings of various elements lay typically 10% from the measured ones, and within 25% four times in five, though small ones can be far off."}, "notes": ["The gradients are for atoms at rest. Vzz is the tensor's principal value of largest size. A coupling is the size of eQVzz/h, for the isotope's tabulated quadrupole moment Q (Stone, IAEA, INDC(NDS)-0833, 2021). A site's number counts its element's sites in the structure's order.", "Spin–orbit coupling is left out, which can move the gradients at and beside In. In our tests it moved some heavy elements' by next to nothing, and Bi's in Bi₂Se₃ by over half.", "The gradient at Pd is what is left of large parts that cancel. In our repeats of gradients over 0.3 × 10²¹ V/m² that passed our other checks, our DFT code's and VASP's sizes differed by over a quarter at 3 of 36 sites of Pd and 12 of 55 of Pt."], "caution": "Some of these results are doubtful; see the notes after them.", "values": {"sites": {"Ti1": {"Vzz_1e21_V_per_m2": 2.5, "asymmetry": 0.0, "isotope": "49Ti", "quadrupole_coupling_size_MHz": 14.9, "highest_NQR_line_MHz": 3.19}, "Ti2": {"Vzz_1e21_V_per_m2": 1.85, "asymmetry": 0.0, "isotope": "49Ti", "quadrupole_coupling_size_MHz": 11.0, "highest_NQR_line_MHz": 2.36}, "Pd": {"Vzz_1e21_V_per_m2": -10.5, "asymmetry": 0.0, "isotope": "105Pd", "quadrupole_coupling_size_MHz": 167, "highest_NQR_line_MHz": 50.1}, "In": {"Vzz_1e21_V_per_m2": -4.0, "asymmetry": 0.0, "Vzz_axis": "along c", "isotope": "115In", "quadrupole_coupling_size_MHz": 74.6, "highest_NQR_line_MHz": 12.4}}}, "structure": {"cell": {"a": 3.133, "c": 10.526}, "sites": [["Ti", "2g", 0, 0, 0.3154], ["Ti", "2h", 0.5, 0.5, 0.1534], ["Pd", "1a", 0, 0, 0], ["In", "1d", 0.5, 0.5, 0.5]], "relaxed_in": "r²SCAN", "starting_structure": "a calculated one from the Alexandria database"}, "ground_state": {"method": "r²SCAN", "program": "our DFT code", "energy_above_hull_meV_per_atom": 22, "magnetic_order": "none"}, "notes_on_the_results": {"notes": ["By Löwdin's projections, In's p orbital along the axis of Vzz holds 1.00 electrons, and the two across it 0.83 each on average. These counts move charge from anions to cations, so they compare only between sites with like neighbours, and to about 0.03 electron. In our tests an imbalance of under 0.2 electron followed the gradient poorly.", "At Ti1, Ti2 and Pd, a coarser mesh of k-points may change the gradient by up to a quarter, or by 0.04 × 10²¹ V/m² where it is small."]}, "run_times": {"this_property": ["Our DFT code, r²SCAN single point with electric field gradients (6 atoms, 3,920 k-points): 12 s on 16 vCPUs (AMD EPYC).", "Our DFT code, r²SCAN single point with electric field gradients (6 atoms, 1,800 k-points): 19 s on 4 vCPUs (AMD EPYC).", "Our DFT code, r²SCAN single point (6 atoms, 1,024 k-points): 17 s on 4 vCPUs (AMD EPYC).", "Together these used 5.6 vCPU-minutes."]}}